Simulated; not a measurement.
{"formula": "SrCrPa2O8", "space_group": "Cmmm", "property": "refractive index and optical absorption", "method": {"name": "r²SCAN by independent particles, moved to HSE06's gap, without excitons, local fields, phonons or spin–orbit coupling", "program": "dft", "known_error": "We have no test on magnets, and in our tests on 54 other crystals with direct gaps over 1.2 eV, it missed the refractive index measured below the gap by 3% on average."}, "notes": ["The onsets share the error of HSE06's gap. In our tests on 44 magnetic insulators of 3d metals, HSE06 missed the measured gap, mostly an edge of absorption, by 0.7 eV on average, and was usually too wide.", "The remaining notes are on the crystal's structure and ground state.", "Few compounds of Pa have been made, so a missing competing phase is likelier than usual.", "r²SCAN can choose the wrong magnetic order, or give one to a crystal that really has none."], "caution": "Some of these results are doubtful; see the notes after them.", "structure": {"cell": {"a": 6.838, "b": 7.107, "c": 7.023}, "sites": [["Sr", "2a", 0, 0, 0], ["Cr", "2d", 0, 0, 0.5], ["Pa", "4l", 0, 0.5, 0.2591], ["O", "4i", 0, 0.328, 0], ["O", "4j", 0, 0.2955, 0.5], ["O", "8o", 0.1906, 0, 0.3029]], "relaxed_in": "r²SCAN", "starting_structure": "a calculated one from the Alexandria database"}, "values": {"refractive_index_at_long_wavelengths": 2.18, "electronic_permittivity": 4.73, "refractive_index_at_589_nm": 2.29, "refractive_index_at_589_nm_by_polarisation": {"along a": 2.46, "along b": 2.03, "along c": 2.36}, "birefringence_at_long_wavelengths": 0.312, "birefringence_at_589_nm": 0.435, "abbe_number": null, "onset_of_direct_absorption_at_1_per_μm_eV": 2.8, "onset_above_band_gap_eV": 0.48, "onset_of_direct_absorption_at_10_per_μm_eV": 2.86, "direct_absorption_at_589_nm_per_μm": 0, "efficiency_of_an_ideal_solar_cell_0.5_μm_thick_by_direct_absorption_percent": 7.9}, "ground_state": {"method": "r²SCAN", "program": "dft", "energy_above_hull_meV_per_atom": 240, "magnetic_order": "antiferromagnetic"}, "notes_on_the_results": {"notes": ["Every transition is moved up by 1.55 eV, which makes the least direct gap 2.33 eV, as in HSE06. That is also its band gap, to within 0.02 eV.", "The transition across r²SCAN's least direct gap is forbidden or nearly so: its Kane energy 2|p|²/m is under 0.01 eV. No transition at that point up to 3.0 eV higher has a mean Kane energy of 1 eV.", "Direct absorption that is under 1 per μm, but can still matter in a thick piece, begins at the least direct gap of 2.33 eV.", "Some polarisation reaches 1 per μm at 2.45 eV, but from 2.54 to 2.78 eV none does, and only at 3.43 eV do they all. By axis, it is first reached at 2.79 eV along a, 3.43 eV along b and 2.45 eV along c. In between, the strongest absorption falls back to 0.03 per μm, at 2.75 eV.", "Up to 9 eV, the mean ε₂, smoothed by 0.1 eV, has peaks of 1.7 at 3.0 eV, 1.4 at 4.0 eV and 5.3 at 6.2 eV.", "The mean index rises by 0.1256 from 656 to 486 nm, for an Abbe number of 10.3, which doesn't count, since the crystal absorbs at or near those wavelengths.", "Sunlight (AM1.5G) offers 8.6 mA/cm² above the band gap of 2.32 eV, of which a film 500 nm thick on a mirror, with no reflection at its front, absorbs 4.3. With only the radiative loss of a perfect absorber with that gap, a film's efficiency would be 7.9%. That is as uncertain as the absorption near the edge.", "The shift exceeds the gap that it corrects, so the strength of the absorption near the edge is uncertain. Where that absorption is strong, the index is uncertain too, even at long wavelengths. In a magnet one shift for all transitions is crude, and those within an ion's own shell, which colour many such crystals, are missing. If p, d or f levels of Pa form a band edge, spin–orbit coupling mixes them, which can brighten a weak or forbidden transition, though not one that parity forbids, and can shrink the spread between polarisations. r²SCAN misplaces the f levels of Pa, so the transitions from or to them are unreliable.", "A weaker band lies below the main absorption, and the onset at 1 per μm may be either's.", "The remaining notes are on the crystal's structure and ground state.", "Without a U, the gap in r²SCAN of a compound with moments on an open d shell can be several times too narrow."]}, "run_times": {"this_property": ["HSE06 single point with band energies (24 atoms, 3×3×3 k-mesh, bands at 7 k-points, spin-polarised): 5.6 min on 16 vCPUs (Intel Xeon).", "r²SCAN single point with independent-particle optics, 2 runs (24 atoms, 128 k-points, spin-polarised): 44 s (1 k-point for the optics, 100 empty bands) and 25 min (141 empty bands, k·p interpolation between the k-points) on 16 vCPUs (Intel Xeon).", "Together these used 8.3 vCPU-hours."]}}